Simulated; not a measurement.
{"formula": "Y2ZrZn6", "space_group": "P6/mmm", "property": "Bader charges", "method": {"name": "r²SCAN, with Bader's analysis of the density", "program": "our DFT code", "known_error": "In our tests on over 100 crystals, our DFT code's and VASP's mean charges of an element differed by 0.01 e in the median, and by about 0.3 e at most, in perchlorates, where our DFT code's match a calculation with all the electrons."}, "notes": ["A Bader charge is not an oxidation state: in a salt it's usually smaller, and in an alloy it also counts how the atoms share the space.", "Our own script averages the atoms' charges, and gives any maximum of the density on a bond between two like atoms of a non-metal or metalloid to those atoms.", "Electrons between the atoms, as in an electride, count as an atom's unless the density has a maximum there.", "The remaining notes are on the crystal's structure and ground state.", "r²SCAN can give a metal moments that are too large, or that the real one lacks, and can choose the wrong order."], "values": {"mean_charges_e": {"Y": 1.61, "Zr": 1.39, "Zn": -0.77}, "mean_basin_volumes_Å3": {"Y": 15.9, "Zr": 17.0, "Zn": 20.1}}, "structure": {"cell": {"a": 7.586, "c": 3.4}, "sites": [["Y", "2c", "1/3", "2/3", 0], ["Zr", "1a", 0, 0, 0], ["Zn", "6k", 0.3277, 0, 0.5]], "relaxed_in": "r²SCAN", "starting_structure": "a calculated one from the Alexandria database"}, "ground_state": {"method": "r²SCAN", "program": "our DFT code", "energy_above_hull_meV_per_atom": 35, "magnetic_order": "ferromagnetic"}, "run_times": {"this_property": ["Our DFT code, r²SCAN single point with Bader charges (9 atoms, 720 k-points, spin-polarised): 89 s on 4 vCPUs (AMD EPYC)."]}}